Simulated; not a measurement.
{"formula": "LaAuGa", "space_group": "Imm2", "property": "surface energy and work function", "of": {"face": "(1 0 1)", "terminations": ["half a plane of Au, with La at 1.24 Å beneath it as cut", "half a plane of Au, with 2 Ga at 1.34 Å beneath it as cut"]}, "method": {"name": "r²SCAN on a slab", "program": "dft", "known_error": "In our r²SCAN tests, work functions were 0.2 eV too low on average and up to 0.7 (37 faces of 16 crystals), and five elements' mean surface energies within 21% of measurement; compounds' are untested."}, "notes": ["The surface stress is rough: in our test on one face of a metal, it went from 0.8 to 1.9 N/m with the mesh and the thickness.", "The cut leaves half of one plane on each side, and a face that ends in a whole plane can have very different values.", "The slab's two sides differ, so its energy and stress are their means, and any pair of numbers is in the order of the terminations.", "The slab is bare and stoichiometric. A learned potential (PET-OMat) chose its cut and starting positions, from which r²SCAN relaxed it, with its middle held. A reconstruction may have been missed, and no other thickness was tried.", "The values leave out spin–orbit coupling."], "values": {"mean_surface_energy_J_per_m2": 1.32, "work_function_eV": [3.55, 4.33], "mean_tensile_surface_stress_averaged_over_directions_N_per_m": 0.1, "outer_atoms_move_out_from_slab_middle_A": [{"Au": -0.23}, {"Au": -0.55}]}, "structure": {"cell": {"a": 4.646, "b": 7.535, "c": 7.958}, "sites": [["La", "2a", 0, 0, 0], ["La", "2b", 0, 0.5, 0.0544], ["Au", "4d", 0, 0.2263, 0.3631], ["Ga", "4d", 0, 0.3093, 0.6962]], "relaxed_in": "r²SCAN", "starting_structure": "a calculated one, made by putting other elements into a structure from the Materials Project or the Crystallography Open Database and relaxing it with the learned potential PET-OMat", "slab": {"atoms": 48, "thickness_A": 16.0, "surface_cell": {"a": 7.54, "b": 9.22, "gamma": 90.0}}}, "ground_state": {"method": "r²SCAN", "program": "dft", "energy_above_hull_meV_per_atom": 0, "magnetic_order": "none"}, "notes_on_the_results": {"notes": ["The cut breaks 17.3 La–Au (3.21 to 3.35 Å), 11.5 La–Ga (3.15 to 3.48 Å) and 8.6 Au–Ga (2.69 to 2.72 Å) bonds per nm², for the two new faces together.", "Another cut of this face gives 1.34 J/m², as the mean of its two sides."]}, "run_times": {"this_property": ["The learned potential PET-OMat, first guess at the structure, which DFT may not use (6 atoms): 9 s on 4 vCPUs (AMD EPYC).", "The learned potential PET-OMat, screening and relaxations of candidate slabs, 3 runs (at most 112 atoms): from 53 s (1 face) to 3.0 min (12 faces) on 16 vCPUs (AMD EPYC), summing to 4.8 min.", "r²SCAN relaxation in a fixed cell, 5 runs (cell with vacuum): from 55 s (24 atoms, 49 k-points, 5 steps) to 6.9 min (48 atoms, 20 k-points, 10 steps) on 16 vCPUs, summing to 14 min.", "r²SCAN single point, 10 runs: from 25 s (6 atoms, 12×12×12 k-mesh) to 7.6 min (48 atoms, 48 k-points, cell with vacuum) on 16 vCPUs, summing to 19 min.", "Together these used 10 vCPU-hours.", "These runs were for 5 cuts of its faces together."]}}